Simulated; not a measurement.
{"formula": "YSF", "space_group": "P4/nmm", "property": "point defect", "of": {"defect": "F on S's site"}, "method": {"name": "r²SCAN supercell at one k-point, searched from several starting structures in PBEsol, corrected for its size, and set against HSE06's band edges", "program": "VASP 6.6.1, with our DFT code for the band edges and the permittivity, and pydefect 0.10.1 for the correction", "known_error": "This sort of defect wasn't checked systematically, but donors' levels deeper than 0.1 eV were 0.4 eV from measured ones on average, and anion vacancies' 0.6 eV; formation energies were 0.5 eV off for Schottky and Frenkel pairs, nearly all in halides, and a like calculation of neutral oxygen vacancies was 0.8 eV off."}, "notes": ["Charges from +1 to −1 were calculated, in a supercell of 48 atoms whose images lie 10.2 Å apart. There, at one mean-value k-point, away from Γ, VASP relaxed eleven defect structures with PBEsol, and then, with r²SCAN, the best at each charge that the defect held. A relaxation stops, often at its first step in the second functional, once it is predicted to gain under 4 meV more in the first or 8 meV in the second, and that gain is counted. One that runs out of steps may have up to 50 meV left. The size correction (after Kumagai and Oba) uses a static permittivity of 14.4 to 16.1 by axis.", "Only the nearest neighbours are listed, so longer bonds may be left out.", "The remaining notes are on the crystal's structure and ground state.", "The gap in r²SCAN is typically 20 to 30% too narrow, by our tests."], "caution": "Some of these results are doubtful; see the notes after them.", "values": {"host_band_gap_eV": 2.28, "stable_charges": [1, 0], "transition_levels": [{"charges": "+1/0", "above_valence_band_eV": 2.26, "below_conduction_band_eV": 0.02, "kind": "shallow donor"}], "formation_energy_with_fermi_level_at_valence_band_top_eV": {"+1": -1.63, "0": 0.63}, "formation_energy_with_fermi_level_in_mid_gap_eV": -0.49, "growth_for_these_energies": {"favours_the_defect": "most", "chemical_potentials_from_elements_at_0_K_eV": {"F": -5.43, "S": -2.96}, "in_equilibrium_with": ["solid YF₃ from the Materials Project", "solid Y₅S₆ from Alexandria"]}, "opposite_growth": {"chemical_potentials_from_elements_at_0_K_eV": {"F": -4.03, "S": 0.0}, "in_equilibrium_with": ["elemental S", "solid Y₂S₃ (structure by analogy)"], "adds_to_formation_energy_eV": 1.55}}, "structure": {"origin_choice": 2, "cell": {"a": 3.777, "c": 6.822}, "sites": [["Y", "2c", 0.25, 0.25, 0.227], ["S", "2c", 0.25, 0.25, 0.6457], ["F", "2a", 0.75, 0.25, 0]], "relaxed_in": "r²SCAN", "starting_structure": "a calculated one from the Materials Project"}, "ground_state": {"method": "r²SCAN", "program": "our DFT code", "energy_above_hull_meV_per_atom": 0, "magnetic_order": "none"}, "notes_on_the_results": {"notes": ["Aligned by the mean electrostatic potential, HSE06's valence-band top lies 0.38 eV below r²SCAN's, and its conduction-band bottom 0.12 eV above r²SCAN's, whose gap is 1.78 eV with the supercell's settings. Unless it is said below, a deep level stays put while those edges move, so its depth changes by that edge's shift.", "The level (+1/0) is shallow: no deeper state of its electron was found by a search that began in PBEsol, and a hydrogen-like model with a calculated band mass of 0.41 free-electron masses binds it by roughly 0.023 eV.", "At a charge of +1, it has 2 Y at 2.34 Å, 4 F at 2.53 to 3.04 Å and 2 S at 3.25 Å, where S had 5 Y at 2.81 to 2.86 Å, 4 F at 3.07 Å and 4 S at 3.33 Å (of which 3 Y are now 3.21 to 3.38 Å away and 2 S are now 3.73 Å away), and lies 0.6 Å off the site.", "At a charge of −1 the extra electrons spread widely from each of the search's usual starting structures that settled in PBEsol, whose conduction band lies too low. So four distorted starting structures were relaxed again at a k-point where that band lies 0.84 eV higher. None gave a settled structure with those electrons localised in the gap. A DX centre isn't ruled out.", "F₂ is taken as no richer than at 1000 K and 1 bar, and all else is at 0 K. With the Fermi level less than 1.63 eV above the valence-band top its energy is below zero, so it would form until it had pushed the Fermi level back.", "The remaining notes are on the crystal's structure and ground state.", "Only estimates put some other structures of this formula higher, so one may still be lower. They rest partly on a stored DFT result in our DFT code's r²SCAN, and partly on a structure that a learned potential relaxed, and DFT didn't."]}, "run_times": {"this_property": ["Our DFT code, r²SCAN single point (6 atoms, 100 k-points): 4 s on 4 vCPUs (AMD EPYC).", "Our DFT code, HSE06 single point (6 atoms, 108 k-points): 10 s on 16 vCPUs (AMD EPYC).", "Our DFT code, r²SCAN single point with band energies (6 atoms, 216 k-points, bands at 4 k-points): 6 s on 4 vCPUs (AMD EPYC).", "Our DFT code, r²SCAN DFPT Γ-point phonons, permittivity and Born charges with their ground state (6 atoms, 150 k-points, further k-points of its own for the field's response): 30 s on 4 vCPUs (AMD EPYC).", "pydefect, finite-size charge corrections, 9 runs: 2 to 3 s each on 4 vCPUs, summing to 20 s.", "Its runs, timed or not, include those on the perfect crystal, and any on an element, but not those behind its hull of competing phases."]}}